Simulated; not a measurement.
{"material": "amorphous Hf₄₆La₃₉Ta₁₅ oxide", "family": "optical oxide films and glasses", "design": {"base": "Hf", "second": "Ta", "second_percent": 15, "third": "La", "third_percent": 39, "fourth": null, "fourth_percent": 0}, "nominal_atomic_percent": {"Hf": 15.97, "La": 13.54, "O": 65.28, "Ta": 5.21}, "method": "One cell of this glass, which learned potentials quenched from the melt and DFT then relaxed. One cell's values scatter about the glass's. Springs kept the hot anions from pairing. So fast a quench leaves more disorder than a real glass has, and the composition may really crystallise or unmix. VASP then calculated the cells in r²SCAN+rVV10 at one k-point, without spin. A cell counts as relaxed if no force is over 0.15 eV/Å. A learned potential proposes how the ions follow a strain or a field, and directions in which it slides are pinned. That can leave one cell's modulus a fifth too high. The moduli are Voigt's averages, an upper bound. Neighbours are counted within 1.32 times the cation's usual distance to its three nearest anions, and their means are over the cations. The mean bond length averages each kind of bond's median. The formation energy is from the elements' crystals and molecules, whose runs had their own cutoff and k-meshes, with no correction. The electrons' responses are plain r²SCAN's. The spectrum is of independent electrons on a finer mesh, with the empty bands raised by HSE06's shift. Tauc's line is fitted where α is 30,000 to 200,000 per cm, and no gap is given where it ends well below the cells' lowest transitions. The index is at 633 nm, from ε∞ in a finite field, with that spectrum's dispersion.", "check_against_measurements": {"summary": "Against measurements on dense films and bulk glasses of oxides and oxynitrides, this method's mean error, and its root-mean-square error in a change, were: density 1% low and 5% (45 cases); Young's modulus 18% low and 21% (29 cases); index 1% high and 3% (34 cases); dielectric constant κ 3% low and 37% (76 cases); Tauc gap 13% low and 23% (31 cases, and 1 with no value). Over amorphous materials of all sorts, they were 1% high and 2% for 50 bond lengths, and 1% high and 13% for 53 coordination numbers. No formation energy or thermal conductivity was compared.", "properties": {"density": {"bar": "met", "least_change_taken_as_resolved": "12%"}, "Young's modulus": {"bar": "missed, with an error in a change of 21% (23% among films), against a bar of 11% and 64% for predicting no change", "least_change_taken_as_resolved": "26%"}, "refractive index": {"bar": "missed, with an error in a change of 4.1% among films, against a bar of 3.5% and 19% for predicting no change", "least_change_taken_as_resolved": "7%"}, "dielectric constant κ": {"bar": "missed, with an error in a change of 37% (45% among films), against a bar of 15% and 90% for predicting no change", "least_change_taken_as_resolved": "57%"}, "Tauc gap": {"bar": "missed, with an error in a change of 23%, against a bar of 9% and 39% for predicting no change", "least_change_taken_as_resolved": "26%"}, "mean bond length": {"bar": "missed, with an error in a change of 2.7% among films, against a bar of 2% and 22% for predicting no change", "least_change_taken_as_resolved": "4%"}, "mean coordination number": {"bar": "missed, with an error in a change of 13% (15% among films), against a bar of 10% and 69% for predicting no change", "least_change_taken_as_resolved": "17%"}}}, "known_limit": "In the comparison with measurements, five of nine films with much La or Zr had a calculated κ of 1.6 to 1.8 times the measured one, though two of LaLuO₃ had a third too little. So a rise in κ that comes from adding either may not be real.", "atoms_in_the_cell": {"Hf": 16, "La": 13, "O": 64, "Ta": 5}, "density_g_per_cm3": 8.07, "youngs_modulus_gpa": 116.962, "mean_coordination": 6.618, "mean_bond_length_angstrom": 2.264, "formation_energy_ev_per_atom": -3.685, "static_dielectric_constant": 22.392, "refractive_index": 2.084, "tauc_gap_ev": 5.306, "bulk_modulus_gpa": 108.177, "shear_modulus_gpa": 44.31, "electronic_dielectric_constant": 4.214, "hse06_gap_between_levels_at_gamma_ev": 5.056, "failures": [], "structure_from_the_learned_potential": {"cubic_cell_side_angstrom": 11.13, "positions_angstrom": {"Hf": [[5.162, 9.361, 4.436], [0.219, 9.315, 6.285], [2.832, 0.505, 4.666], [10.43, 5.376, 10.081], [0.158, 2.66, 5.581], [3.827, 3.995, 1.248], [4.416, 3.282, 6.624], [1.954, 8.238, 3.922], [7.334, 0.339, 2.059], [10.555, 1.119, 2.773], [7.803, 10.605, 10.114], [1.804, 3.514, 9.062], [8.581, 10.003, 5.067], [6.151, 0.221, 7.051], [10.017, 2.378, 11.031], [7.838, 2.67, 4.805]], "La": [[7.72, 3.936, 8.231], [10.3, 6.119, 6.306], [7.624, 4.032, 1.514], [9.582, 0.945, 7.754], [2.153, 0.329, 0.764], [5.045, 1.906, 10.073], [2.257, 7.031, 0.231], [2.391, 0.147, 8.187], [7.463, 8.013, 7.841], [2.737, 6.688, 7.36], [0.386, 4.876, 2.788], [6.326, 8.075, 1.183], [10.164, 8.788, 2.057]], "O": [[2.052, 4.89, 1.319], [0.14, 10.305, 8.167], [9.375, 3.044, 6.492], [0.598, 4.493, 5.25], [3.443, 4.058, 10.245], [9.527, 0.643, 10.103], [10.925, 3.398, 9.494], [0.284, 10.673, 1.932], [9.889, 6.296, 3.882], [7.7, 4.546, 3.923], [6.709, 9.376, 5.743], [7.773, 6.379, 1.949], [7.815, 10.292, 7.966], [2.099, 1.692, 9.887], [10.233, 11.037, 5.803], [9.843, 2.652, 4.003], [5.401, 4.066, 8.523], [7.003, 1.345, 8.639], [6.402, 8.963, 10.022], [0.903, 2.059, 7.348], [1.053, 1.446, 4.099], [4.069, 8.606, 0.293], [8.336, 8.439, 3.706], [4.474, 1.485, 7.68], [8.141, 9.804, 0.892], [6.946, 5.934, 9.876], [9.154, 8.977, 9.622], [3.706, 2.031, 1.258], [0.398, 2.136, 1.294], [6.412, 3.083, 6.17], [8.971, 10.947, 3.276], [4.772, 4.623, 2.98], [3.132, 9.967, 3.445], [7.702, 0.718, 5.701], [2.751, 8.721, 8.715], [0.171, 9.168, 4.196], [3.84, 7.937, 5.078], [6.621, 0.648, 0.201], [5.135, 9.803, 7.896], [4.739, 11.098, 5.341], [7.882, 6.426, 5.878], [10.875, 7.245, 10.777], [2.628, 6.203, 3.704], [3.908, 10.871, 10.081], [4.541, 5.316, 5.875], [1.238, 5.511, 9.432], [3.366, 2.342, 5.247], [6.04, 10.02, 2.752], [4.522, 6.917, 9.028], [1.131, 7.598, 2.189], [0.299, 7.727, 7.966], [5.716, 3.823, 0.228], [6.918, 1.988, 3.161], [8.424, 3.437, 10.35], [1.976, 10.476, 5.998], [2.79, 4.223, 7.492], [4.526, 6.052, 0.553], [9.33, 5.75, 8.455], [9.442, 8.568, 6.327], [1.06, 9.562, 10.69], [10.108, 4.567, 0.822], [5.864, 7.246, 3.672], [1.236, 7.523, 5.716], [8.934, 1.73, 1.506]], "Ta": [[8.0, 6.51, 3.935], [4.414, 9.104, 9.59], [4.42, 6.019, 4.176], [5.201, 5.372, 9.983], [10.996, 8.799, 9.479]]}}, "structure_relaxed_by_dft": {"cubic_cell_side_angstrom": 11.068, "positions_angstrom": {"Hf": [[5.142, 9.319, 4.408], [0.248, 9.281, 6.245], [2.856, 0.544, 4.583], [10.262, 5.283, 10.055], [0.158, 2.624, 5.551], [3.851, 3.941, 1.302], [4.377, 3.293, 6.576], [1.929, 8.225, 3.863], [7.276, 0.328, 2.037], [10.509, 1.077, 2.762], [7.743, 10.559, 10.043], [1.79, 3.491, 9.045], [8.554, 9.949, 5.037], [6.118, 0.243, 6.992], [10.014, 2.351, 11.003], [7.799, 2.656, 4.776]], "La": [[7.651, 3.937, 8.155], [10.247, 6.081, 6.271], [7.609, 3.983, 1.534], [9.548, 0.958, 7.723], [2.21, 0.219, 0.798], [4.974, 1.892, 10.005], [2.216, 6.91, 0.205], [2.394, 0.148, 8.12], [7.472, 7.943, 7.832], [2.702, 6.65, 7.288], [0.41, 4.823, 2.828], [6.269, 8.017, 1.156], [10.081, 8.694, 2.011]], "O": [[2.083, 4.818, 1.369], [0.131, 10.234, 8.132], [9.317, 3.061, 6.448], [0.619, 4.461, 5.253], [3.43, 4.059, 10.237], [9.462, 0.647, 10.048], [10.853, 3.335, 9.413], [0.305, 10.569, 1.93], [9.829, 6.258, 3.86], [7.633, 4.528, 3.915], [6.677, 9.345, 5.709], [7.732, 6.343, 1.917], [7.785, 10.264, 7.918], [2.145, 1.682, 9.863], [10.212, 11.018, 5.741], [9.793, 2.651, 3.959], [5.35, 4.052, 8.479], [6.974, 1.381, 8.587], [6.34, 8.918, 9.955], [0.903, 2.04, 7.319], [1.056, 1.455, 4.06], [3.986, 8.559, 0.286], [8.283, 8.4, 3.679], [4.428, 1.495, 7.615], [8.088, 9.753, 0.874], [6.885, 5.984, 9.775], [9.077, 8.914, 9.557], [3.708, 1.981, 1.326], [0.44, 2.067, 1.281], [6.362, 3.059, 6.127], [8.916, 10.88, 3.243], [4.779, 4.562, 3.025], [3.113, 9.943, 3.358], [7.68, 0.723, 5.659], [2.721, 8.72, 8.561], [0.143, 9.131, 4.157], [3.804, 7.917, 5.038], [6.565, 0.665, 0.189], [5.097, 9.779, 7.835], [4.739, 0.013, 5.282], [7.812, 6.391, 5.859], [10.723, 7.161, 10.733], [2.612, 6.177, 3.687], [3.888, 10.798, 10.024], [4.516, 5.329, 5.89], [1.176, 5.449, 9.446], [3.34, 2.397, 5.163], [5.978, 9.964, 2.707], [4.397, 6.878, 9.043], [1.113, 7.529, 2.163], [0.324, 7.632, 7.924], [5.717, 3.796, 0.224], [6.876, 1.988, 3.128], [8.49, 3.58, 10.28], [1.983, 10.443, 5.906], [2.758, 4.205, 7.471], [4.544, 6.023, 0.619], [9.238, 5.764, 8.389], [9.412, 8.532, 6.304], [1.065, 9.426, 10.647], [10.099, 4.476, 0.894], [5.845, 7.22, 3.655], [1.213, 7.494, 5.656], [8.885, 1.706, 1.483]], "Ta": [[7.934, 6.481, 3.915], [4.37, 9.024, 9.514], [4.399, 5.999, 4.167], [5.162, 5.34, 9.959], [10.926, 8.707, 9.423]]}}, "run_times": ["melt and quench on the learned potential PET-MAD-S 1.6 (with VASP's single points, to correct its pressure), 6 runs (98 to 103 atoms): 4,808 to 5,648 s each on 4 vCPUs (Intel Xeon).", "r²SCAN+rVV10 relaxation in VASP, 6 runs (98 to 103 atoms): 668 to 6,253 s each on 16 vCPUs (AMD EPYC).", "r²SCAN response to a field in VASP, 4 runs (98 to 101 atoms): 3,269 to 5,103 s each on 16 vCPUs (AMD EPYC).", "r²SCAN+rVV10 force constants in VASP, 4 runs (98 to 101 atoms): 1,169 to 1,906 s each on 16 vCPUs (AMD EPYC, Intel Xeon).", "r²SCAN+rVV10 elastic constants in VASP, 6 runs (98 to 103 atoms): 1,565 to 2,874 s each on 16 vCPUs (AMD EPYC, Intel Xeon).", "HSE06 levels in VASP, 4 runs (98 to 101 atoms): 478 to 561 s each on 16 vCPUs (AMD EPYC).", "r²SCAN optical spectrum in VASP, 4 runs (98 to 101 atoms): 991 to 1,657 s each on 16 vCPUs (AMD EPYC, Intel Xeon).", "r²SCAN response to a field in VASP (again, by damped steps, as the Born charges had missed their sum rule) (98 atoms): 5,458 s on 16 vCPUs (AMD EPYC)."]}